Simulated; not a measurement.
{"material": "amorphous SiO₂/largely crystalline HfO₂ with an oxide layer of 75% Ti and 25% C", "family": "dipole layers between amorphous silica and largely crystalline hafnia", "design": {"dopant": "Ti", "codopant": "C", "share": 25}, "added_cations_1e14_per_cm2": {"C": 1.81, "Ti": 5.44}, "method": "Learned potentials made this structure. NEP89 quenched the two films, and PET-MAD relaxed them, and then, with every mass set to 25 u, melted the middle of the stack at 5000 K, held it at 3200 K for 4.5 ps, cooled it to 1400 K in 9 ps and then to 100 K, and relaxed it. r²SCAN at 500 eV (PAW, Γ point, dipole correction) then relaxed it for up to 12 steps, towards 0.12 eV/Å. Atoms tagged 0 stayed where the potentials put them, and those tagged 2 moved as one body. The undoped stacks' and crystalline oxides' values were calculated beforehand in the DFT code, with the same PAW files. A threshold shift is the vacuum step of a blank, which is the same stack with a layer of HfO₂, less this stack's. In trials with C alone, no chain of bonds joined the silica to the hafnia in 12 of 16 cells. The shift of such a cell is that of two separate faces with the oxide between them, and not of a bonded gate stack. About half of the carbon was free CO₂.", "check_against_measurements": "This method missed its check: for six elements, differences between mean shifts were 0.32 V off, where 0.25 was allowed and predicting no change gives 0.44. That supports a large change's direction, and not its size. The other quantities are unchecked. No measured shift was compared for C. Measured with Ti alone, in other stacks: about +0.25 V for 1 nm of its oxide (Maeng et al., Applied Physics Letters 96, 082905, 2010).", "limits": "There is no silicon channel, gate metal or fixed charge, and the layer was put at the interface by hand. The potentials have no explicit long-range electrostatics. PET-MAD's energies favour large dipoles more than r²SCAN's do, so it probably exaggerates differences between layers. The slab's free faces can set its gap. The melt's height is fixed by an assumed volume for each oxide, which the added thickness mostly repeats.", "note": "This is one small glass. Its step scatters from glass to glass by 0.6 to 1.2 V, depending on the layer, so only the mean of many is a prediction. A state's shares are as the DFT code divides it among the atoms, and another division would give other shares.", "zero_of_the_shifts": "The blank only adds HfO₂ to HfO₂, which should shift nothing, yet its vacuum step lies 0.26 ± 0.05 V from that of the stack with no layer, for an unknown cause. So the zero of these shifts is unsure by about that much, and those from the blank were mostly more negative than the measured ones. This layer's mean shift is negative from the blank and positive from the stack with no layer, so the calculation doesn't show which way it moves a threshold.", "threshold_shift_of_all_cells_V": {"mean": -0.143, "standard_error": 0.059, "cells": 124, "mean_from_the_stack_with_no_layer": 0.131}, "r2SCAN": {"vacuum_step_hafnia_less_silica_eV": -1.757, "slab_gap_eV": 2.987, "highest_filled_state_shares": {"O": 0.95, "Si": 0.0, "Hf": 0.04, "Ti": 0.0, "C": 0.01}, "lowest_empty_state_shares": {"O": 0.18, "Si": 0.0, "Hf": 0.01, "Ti": 0.8, "C": 0.0}, "threshold_shift_V": 0.48, "largest_force_left_eV_per_angstrom": 0.073, "dopants": {"C": {"effective_coordination_number": 2.97, "oxygen_bond_angstrom": 1.278, "share_of_its_oxygens_on_Si": 0.17, "share_of_its_oxygens_on_Hf": 0.5}, "Ti": {"effective_coordination_number": 4.25, "oxygen_bond_angstrom": 1.865, "share_of_its_oxygens_on_Si": 0.23, "share_of_its_oxygens_on_Hf": 0.55}}, "Si_O_Si_bridges": 45, "oxygens_on_one_Si": 6, "O_O_bonds": 0}, "structure_from_the_learned_potentials": {"cell_angstrom": [10.5, 10.5, 29.0], "elements": "O O O O O O Si O Si Si Si O O O O O Si Si Si O O O O O O Si Si Si O O O Si O O O O Si O O O O Si O O O O Si Si O O Si Si O O Si O O O O O Si Si Si Si O O O Si O O O Si O O Hf O O Hf Hf Hf O O O Hf O O O O Hf O O O Hf O O Hf O O O O Hf O Hf O O Hf O O O O O O Hf Hf Hf O Hf Hf O O O Hf Hf O Hf O O O Hf O Hf O O O O O O O O Hf Hf O O Hf O Ti O Ti O O O O O Ti O O O O C Ti O C Ti O Ti O O O", "tags": "010001100100101110101101100111011110100001101111011100001100000110101010222211121121122122122121222111221222211122111111122211121211212121222211111111111111111111111111", "positions_angstrom": [[2.609, 7.785, 8.1], [8.352, 5.199, 11.639], [5.663, 5.964, 8.317], [4.306, 8.141, 6.152], [8.296, 1.01, 5.989], [7.245, 7.919, 11.794], [9.336, 0.956, 11.958], [8.242, 5.737, 7.312], [5.286, 4.387, 8.251], [9.366, 3.929, 11.387], [10.488, 8.053, 6.266], [6.395, 3.799, 7.242], [2.324, 3.375, 14.829], [2.153, 3.563, 5.532], [5.201, 3.907, 9.802], [1.445, 10.029, 8.845], [1.757, 4.728, 11.434], [8.825, 5.439, 5.826], [1.319, 8.411, 8.808], [3.838, 4.085, 7.589], [4.661, 0.807, 10.21], [1.711, 6.221, 12.022], [0.274, 1.742, 5.822], [8.773, 2.491, 11.871], [5.641, 10.126, 12.301], [6.728, 1.001, 6.319], [0.624, 3.317, 6.066], [4.786, 0.953, 11.869], [7.856, 6.818, 9.576], [10.39, 0.852, 13.171], [6.477, 1.127, 7.947], [5.729, 0.198, 9.117], [0.388, 4.028, 12.024], [6.872, 9.93, 10.006], [5.414, 4.983, 12.308], [6.797, 8.0, 7.336], [0.614, 3.578, 9.181], [1.538, 8.068, 5.748], [9.853, 0.628, 8.016], [2.889, 5.972, 6.077], [6.051, 10.086, 5.895], [0.821, 7.557, 11.772], [1.149, 2.075, 9.485], [4.785, 4.361, 5.172], [5.434, 2.45, 11.95], [1.582, 4.708, 9.813], [5.003, 5.269, 13.846], [0.382, 0.668, 9.255], [9.567, 6.902, 5.528], [9.617, 3.811, 9.776], [6.989, 9.524, 11.592], [8.268, 6.788, 11.142], [9.976, 4.324, 5.496], [4.895, 9.647, 8.216], [7.15, 6.618, 8.129], [6.222, 2.207, 5.335], [1.059, 8.642, 12.94], [1.337, 8.037, 10.341], [7.487, 4.775, 5.063], [0.604, 3.731, 7.62], [3.409, 4.463, 6.055], [5.507, 8.925, 6.898], [6.265, 3.812, 5.621], [4.784, 3.816, 11.368], [6.582, 6.125, 16.388], [0.049, 7.833, 7.918], [10.031, 0.411, 10.596], [2.859, 7.511, 6.516], [9.739, 7.31, 11.54], [9.984, 9.557, 5.917], [8.174, 10.385, 12.271], [9.77, 0.587, 6.409], [8.898, 3.619, 21.923], [1.905, 8.87, 21.93], [7.148, 10.284, 22.408], [3.648, 1.224, 23.937], [0.02, 4.724, 20.26], [3.768, 5.92, 18.497], [1.876, 3.476, 19.785], [5.4, 2.371, 23.511], [7.169, 2.802, 16.12], [3.238, 5.86, 16.56], [3.653, 8.915, 23.888], [3.639, 0.989, 18.408], [3.774, 4.78, 20.258], [1.901, 6.148, 22.12], [7.151, 6.475, 23.933], [0.545, 7.681, 19.264], [7.149, 5.034, 22.407], [1.9, 3.62, 21.926], [7.39, 0.05, 16.935], [5.403, 3.617, 21.924], [3.649, 10.283, 22.412], [8.811, 6.72, 19.71], [8.899, 8.868, 21.927], [7.372, 6.198, 18.414], [0.151, 6.475, 23.935], [5.398, 0.897, 22.123], [7.15, 1.225, 23.933], [3.164, 3.93, 11.656], [8.524, 8.853, 16.611], [2.005, 2.285, 18.102], [8.899, 2.372, 23.508], [3.651, 3.666, 23.882], [3.688, 10.095, 20.283], [1.902, 7.619, 23.513], [1.9, 0.898, 22.122], [0.149, 1.226, 23.935], [3.652, 6.473, 23.933], [3.403, 7.782, 19.197], [5.224, 4.395, 17.952], [0.143, 2.265, 19.812], [0.15, 10.285, 22.411], [3.65, 5.034, 22.407], [9.045, 8.723, 19.758], [9.249, 4.518, 15.309], [5.472, 3.368, 19.837], [10.446, 5.935, 18.524], [7.118, 4.736, 20.138], [1.89, 0.377, 15.067], [7.069, 2.155, 20.188], [5.401, 7.62, 23.509], [1.9, 2.371, 23.51], [0.149, 8.916, 23.886], [5.372, 8.721, 19.68], [5.209, 10.079, 18.278], [5.592, 2.001, 18.19], [8.9, 0.895, 22.12], [1.908, 9.021, 19.807], [5.398, 8.869, 21.924], [0.239, 1.058, 18.171], [7.2, 9.962, 20.176], [5.401, 6.146, 22.118], [8.804, 4.441, 18.12], [7.147, 8.917, 23.883], [5.113, 4.031, 14.892], [7.15, 3.668, 23.885], [5.582, 6.751, 19.168], [0.147, 3.667, 23.882], [0.15, 5.035, 22.408], [8.9, 7.62, 23.512], [8.901, 6.147, 22.121], [0.14, 10.042, 20.346], [8.764, 3.253, 19.885], [3.685, 2.272, 19.953], [5.448, 3.151, 16.475], [7.117, 8.018, 15.323], [0.577, 9.974, 14.118], [9.615, 9.783, 18.088], [8.63, 1.869, 18.307], [7.329, 8.289, 18.417], [9.147, 6.966, 17.19], [1.95, 10.278, 18.231], [8.869, 3.082, 16.688], [9.864, 9.333, 15.226], [4.14, 1.74, 16.192], [1.869, 5.163, 18.677], [3.487, 5.808, 13.934], [10.364, 5.093, 15.458], [2.328, 5.174, 15.185], [0.501, 5.704, 14.53], [6.602, 6.871, 15.364], [6.944, 0.674, 18.501], [10.25, 2.004, 16.439], [3.024, 1.691, 14.665], [3.594, 1.089, 12.979], [6.064, 6.465, 14.243], [0.532, 4.998, 16.582]]}, "structure_after_r2SCAN": {"cell_angstrom": [10.5, 10.5, 29.0], "elements": "O O O O O O Si O Si Si Si O O O O O Si Si Si O O O O O O Si Si Si O O O Si O O O O Si O O O O Si O O O O Si Si O O Si Si O O Si O O O O O Si Si Si Si O O O Si O O O Si O O Hf O O Hf Hf Hf O O O Hf O O O O Hf O O O Hf O O Hf O O O O Hf O Hf O O Hf O O O O O O Hf Hf Hf O Hf Hf O O O Hf Hf O Hf O O O Hf O Hf O O O O O O O O Hf Hf O O Hf O Ti O Ti O O O O O Ti O O O O C Ti O C Ti O Ti O O O", "tags": "010001100100101110101101100111011110100001101111011100001100000110101010222211121121122122122121222111221222211122111111122211121211212121222211111111111111111111111111", "positions_angstrom": [[2.609, 7.785, 8.1], [8.38, 5.136, 11.626], [5.663, 5.964, 8.317], [4.306, 8.141, 6.152], [8.296, 1.01, 5.989], [7.28, 7.867, 11.777], [9.377, 0.894, 11.974], [8.242, 5.737, 7.312], [5.286, 4.387, 8.251], [9.385, 3.854, 11.392], [10.488, 8.053, 6.266], [6.395, 3.799, 7.242], [2.469, 3.152, 14.828], [2.153, 3.563, 5.532], [5.228, 3.853, 9.784], [1.45, 10.004, 8.862], [1.782, 4.65, 11.425], [8.825, 5.439, 5.826], [1.316, 8.392, 8.807], [3.838, 4.085, 7.589], [4.68, 0.765, 10.191], [1.756, 6.141, 12.02], [0.274, 1.742, 5.822], [8.802, 2.426, 11.914], [5.684, 10.062, 12.276], [6.728, 1.001, 6.319], [0.624, 3.317, 6.066], [4.812, 0.867, 11.838], [7.878, 6.78, 9.574], [10.456, 0.758, 13.17], [6.477, 1.127, 7.947], [5.759, 0.177, 9.105], [0.414, 3.948, 12.013], [6.907, 9.906, 9.987], [5.484, 4.874, 12.274], [6.797, 8.0, 7.336], [0.622, 3.538, 9.174], [1.538, 8.068, 5.748], [9.853, 0.628, 8.016], [2.889, 5.972, 6.077], [6.051, 10.086, 5.895], [0.859, 7.464, 11.755], [1.18, 2.043, 9.46], [4.785, 4.361, 5.172], [5.437, 2.367, 11.952], [1.582, 4.667, 9.814], [5.104, 5.094, 13.825], [0.39, 0.648, 9.247], [9.567, 6.902, 5.528], [9.624, 3.723, 9.782], [7.033, 9.472, 11.567], [8.298, 6.727, 11.137], [9.976, 4.324, 5.496], [4.895, 9.647, 8.216], [7.15, 6.618, 8.129], [6.222, 2.207, 5.335], [1.164, 8.559, 12.898], [1.331, 7.955, 10.319], [7.487, 4.775, 5.063], [0.604, 3.731, 7.62], [3.409, 4.463, 6.055], [5.507, 8.925, 6.898], [6.265, 3.812, 5.621], [4.805, 3.731, 11.341], [6.766, 5.877, 16.346], [0.049, 7.833, 7.918], [10.057, 0.39, 10.596], [2.859, 7.511, 6.516], [9.769, 7.234, 11.572], [9.984, 9.557, 5.917], [8.219, 10.313, 12.268], [9.77, 0.587, 6.409], [9.137, 3.287, 21.85], [2.144, 8.538, 21.857], [7.388, 9.952, 22.336], [3.888, 0.892, 23.864], [0.238, 4.41, 20.186], [4.004, 5.629, 18.456], [2.113, 3.165, 19.708], [5.639, 2.039, 23.438], [7.357, 2.525, 16.026], [3.45, 5.589, 16.537], [3.893, 8.583, 23.816], [3.87, 0.694, 18.32], [4.016, 4.467, 20.191], [2.14, 5.816, 22.048], [7.39, 6.143, 23.86], [0.772, 7.39, 19.187], [7.389, 4.702, 22.334], [2.14, 3.288, 21.853], [7.623, -0.217, 16.858], [5.642, 3.285, 21.851], [3.889, 9.951, 22.339], [9.039, 6.418, 19.643], [9.139, 8.536, 21.854], [7.595, 5.899, 18.352], [0.391, 6.143, 23.862], [5.638, 0.565, 22.05], [7.39, 0.893, 23.86], [3.188, 3.846, 11.631], [8.743, 8.575, 16.553], [2.232, 1.995, 18.018], [9.138, 2.04, 23.435], [3.891, 3.334, 23.81], [3.922, 9.787, 20.21], [2.142, 7.287, 23.44], [2.14, 0.566, 22.049], [0.389, 0.894, 23.862], [3.891, 6.141, 23.86], [3.64, 7.496, 19.105], [5.458, 4.11, 17.886], [0.376, 1.958, 19.733], [0.389, 9.953, 22.338], [3.89, 4.702, 22.334], [9.281, 8.415, 19.688], [9.433, 4.256, 15.294], [5.71, 3.055, 19.766], [10.675, 5.642, 18.468], [7.351, 4.426, 20.066], [2.038, 0.16, 15.081], [7.301, 1.85, 20.118], [5.64, 7.288, 23.436], [2.14, 2.039, 23.438], [0.389, 8.584, 23.813], [5.608, 8.426, 19.615], [5.445, 9.788, 18.21], [5.818, 1.712, 18.104], [9.139, 0.563, 22.048], [2.144, 8.724, 19.73], [5.638, 8.537, 21.851], [0.469, 0.766, 18.092], [7.428, 9.66, 20.114], [5.64, 5.814, 22.045], [9.021, 4.142, 18.05], [7.387, 8.585, 23.81], [5.266, 3.83, 14.837], [7.39, 3.336, 23.812], [5.821, 6.457, 19.134], [0.386, 3.335, 23.809], [0.389, 4.703, 22.335], [9.14, 7.288, 23.439], [9.14, 5.815, 22.048], [0.379, 9.737, 20.273], [8.999, 2.951, 19.813], [3.919, 1.962, 19.87], [5.647, 2.895, 16.392], [7.26, 7.8, 15.322], [0.694, 9.873, 14.07], [9.838, 9.492, 18.025], [8.862, 1.581, 18.236], [7.559, 7.995, 18.361], [9.371, 6.697, 17.128], [2.177, 9.985, 18.162], [9.059, 2.773, 16.62], [10.027, 9.136, 15.161], [4.344, 1.487, 16.117], [2.104, 4.87, 18.643], [3.584, 5.619, 13.914], [10.534, 4.854, 15.428], [2.483, 4.943, 15.188], [0.649, 5.489, 14.509], [6.736, 6.658, 15.349], [7.163, 0.38, 18.425], [10.456, 1.716, 16.366], [3.155, 1.476, 14.65], [3.593, 0.946, 12.917], [6.134, 6.305, 14.247], [0.73, 4.746, 16.541]]}, "run_times": ["melt and quench of 2 cells with the learned potential PET-MAD, 64 runs (168 atoms): 2,254 to 6,858 s each on 4 vCPUs (AMD EPYC, Intel Xeon).", "r²SCAN relaxation, 124 runs (168 atoms): 97 to 1,110 s each on 16 vCPUs (AMD EPYC, Intel Xeon).", "HSE06 single point, 4 runs (168 atoms): 434 to 783 s each on 16 vCPUs (AMD EPYC, Intel Xeon)."]}